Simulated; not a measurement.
{"formula": "Ni5ZnB2", "space_group": "Immm", "property": "orbital make-up of the electronic states", "method": {"name": "r²SCAN, with Löwdin's projections of the states", "program": "our DFT code", "known_error": "In our tests on 61 crystals, our DFT code and VASP agreed within 0.05 eV on a centre and 1 point on a share nine times in ten, but another choice of orbitals often changes a share by 10 to 60% of itself, and typically moves a centre by 0.1 eV, or by 0.3 for an early metal's d and 0.7 for a metal's p."}, "notes": ["Our DFT code projects the states on free atoms' orbitals, made orthogonal by Löwdin's method, and our own script averages over energy, so counts and shares are approximate.", "A shell's centre is the mean energy of the middle 80% of its filled states, over all its element's atoms, and its marks are the means around their 10% and 90% points. Its count includes its share of the bonds, so a formally empty shell has one too.", "In our tests against measurement (in arXiv:1505.05245 and arXiv:2007.11150), r²SCAN put the d states of Zn and Cd 1.6 to 3.2 eV too high.", "Energies are from the Fermi level, and states are counted down to −12 eV, or −17 for Zn 3d and B 2p. A shell may have gaps between its marks, so its centre is a mean and needn't be a level. Weight in a distant band can pull a mark far out, and the centre too.", "Densities of states are of both spins, and are converged to about 5%, except beside narrow peaks and in dips. Those at the Fermi level are averaged over about 0.1 eV, so beside a steep edge they take in its tail.", "The rest of the states lies in shells that aren't named, such as most elements' outer s, or in no orbital, as between the atoms. Most metals' empty p shells aren't projected on, so their neighbours' counts and shares take in part of that weight."], "structure": {"cell": {"a": 3.101, "b": 5.045, "c": 10.172}, "sites": [["Ni", "2a", 0, 0, 0], ["Ni", "8l", 0, 0.2577, 0.3475], ["Zn", "2d", 0.5, 0, 0.5], ["B", "4i", 0, 0, 0.1976]], "relaxed_in": "r²SCAN", "starting_structure": "a calculated one from the Alexandria database"}, "values": {"filled_shells": {"Ni 3d": {"electrons_per_atom": 8.8, "centre_eV": -2.35, "lower_mark_eV": -4.6, "upper_mark_eV": -0.9}, "Zn 3d": {"electrons_per_atom": 10.0, "centre_eV": -7.38, "lower_mark_eV": -7.6, "upper_mark_eV": -6.9}, "B 2p": {"electrons_per_atom": 2.7, "centre_eV": -4.73, "lower_mark_eV": -7.2, "upper_mark_eV": -2.2}}, "states_at_the_fermi_level_per_eV_per_atom": 0.35, "mean_states_per_eV_per_atom_in_ranges_from_the_fermi_level": {"−1.5 to 0 eV": 1.17, "−0.3 to 0 eV": 0.34, "0 to 0.3 eV": 0.36, "0 to 1.5 eV": 0.37}, "shares_at_the_fermi_level_percent": {"Ni 3d": 66, "B 2p": 15, "the rest": 18}, "states_at_the_fermi_level_per_eV_per_atom_of_its_element": {"Ni 3d": 0.37, "Zn 3d": 0.007, "B 2p": 0.21}}, "ground_state": {"method": "r²SCAN", "program": "our DFT code", "energy_above_hull_meV_per_atom": 52, "magnetic_order": "none"}, "notes_on_the_results": {"notes": ["Within 1.5 eV of the Fermi level the density of states, per eV and atom and averaged over about 0.1 eV, is highest (2.51) at −1.40 eV. It stays above half of that from −2.18 to −0.98 eV, which reaches beyond those 1.5 eV. Within 1.5 eV of the Fermi level it is lowest (0.28) at +0.95 eV."]}, "run_times": {"this_property": ["Our DFT code, r²SCAN single point with density of states (8 atoms, 12×12×12 k-mesh, 22×22×22 k-mesh for the density of states): 42 s on 16 vCPUs (AMD EPYC)."]}}